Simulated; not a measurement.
{"material": "amorphous SiO₂/largely crystalline HfO₂ with an oxide layer of 75% Gd and 25% Ra", "family": "dipole layers between amorphous silica and largely crystalline hafnia", "design": {"dopant": "Gd", "codopant": "Ra", "share": 25}, "added_cations_1e14_per_cm2": {"Gd": 5.44, "Ra": 1.81}, "method": "Learned potentials made this structure. NEP89 quenched the two films, and PET-MAD relaxed them, and then, with every mass set to 25 u, melted the middle of the stack at 5000 K, held it at 3200 K for 4.5 ps, cooled it to 1400 K in 9 ps and then to 100 K, and relaxed it. r²SCAN in VASP at 420 eV (PAW, Γ point, dipole correction) then relaxed it for up to 12 steps, towards 0.12 eV/Å. Atoms tagged 0 stayed where the potentials put them, and those tagged 2 moved as one body. A threshold shift is the vacuum step of a blank, which is the same stack with a layer of HfO₂, less this stack's. The learned potential is poor for open 4f shells, so it melted Y in place of Gd, and only the DFT relaxation tells the two apart. There Gd is trivalent, with its 4f electrons held in the core, so their levels are left out of the gap. Our DFT code has no PAW file of Eu, Gd or Yb with 4f in the core, so VASP calculated these cells. The undoped ones are our DFT code's.", "check_against_measurements": "This method missed its check: for six elements, differences between mean shifts were 0.32 V off, where 0.25 was allowed and predicting no change gives 0.44. That supports a large change's direction, and not its size. The other quantities are unchecked. Measured with Gd alone, in other stacks: about −0.35 V from a cap of unknown dose, though +0.11 V without the gate's silicon overlayer (Caraveo-Frescas et al., Applied Physics Letters, 2012). No measured shift was compared for Ra.", "limits": "There is no silicon channel, gate metal or fixed charge, and the layer was put at the interface by hand. The potentials have no explicit long-range electrostatics. PET-MAD's energies favour large dipoles more than r²SCAN's do, so it probably exaggerates differences between layers. The slab's free faces can set its gap. The melt's height is fixed by an assumed volume for each oxide, which the added thickness mostly repeats.", "note": "This is one small glass. Its step scatters from glass to glass by 0.6 to 1.2 V, depending on the layer, so only the mean of many is a prediction. A state's shares are of its weight inside VASP's PAW spheres, and another division would give other shares.", "zero_of_the_shifts": "The blank only adds HfO₂ to HfO₂, which should shift nothing, yet its vacuum step lies 0.26 ± 0.05 V from that of the stack with no layer, for an unknown cause. So the zero of these shifts is unsure by about that much, and those from the blank were mostly more negative than the measured ones.", "threshold_shift_of_all_cells_V": {"mean": -0.665, "standard_error": 0.073, "cells": 128, "mean_from_the_stack_with_no_layer": -0.4}, "r2SCAN": {"vacuum_step_hafnia_less_silica_eV": -0.577, "slab_gap_eV": 4.15, "highest_filled_state_shares": {"O": 0.94, "Si": 0.0, "Hf": 0.06, "Ra": 0.0, "Gd": 0.0}, "lowest_empty_state_shares": {"O": 0.22, "Si": 0.0, "Hf": 0.63, "Ra": 0.01, "Gd": 0.14}, "threshold_shift_V": -0.774, "largest_force_left_eV_per_angstrom": 0.142, "dopants": {"Gd": {"effective_coordination_number": 5.04, "oxygen_bond_angstrom": 2.281, "share_of_its_oxygens_on_Si": 0.2, "share_of_its_oxygens_on_Hf": 0.84}, "Ra": {"effective_coordination_number": 6.98, "oxygen_bond_angstrom": 2.834, "share_of_its_oxygens_on_Si": 0.27, "share_of_its_oxygens_on_Hf": 0.73}}, "Si_O_Si_bridges": 45, "oxygens_on_one_Si": 6, "O_O_bonds": 0}, "structure_from_the_learned_potentials": {"cell_angstrom": [10.5, 10.5, 29.0], "elements": "O O O O Si O O Si O Si O Si O O O O O Si Si O O Si Si Si O Si O O O Si O O O Si Si O O O Si O Si O O Si O Si O O Si O O O O O Si O O O O O O Si O Si Si O O O Si O O Si O O Hf O O O O O Hf O Hf Hf O O O Hf Hf O Hf Hf O O Hf Hf O O O O O O O O O Hf O O Hf Hf O O O O O O O Hf O O O Hf Hf Hf O Hf Hf O O O Hf O O O Hf O O O Hf O Hf O Hf O O O Ra O O O Gd Gd O Ra O Gd Gd O O O Gd O Gd", "tags": "1110101011001110101010100111111101010000011100000000000110011100111100011122121222121121222221111111221212212122121121211121112222122112211121221111111111111111111", "positions_angstrom": [[1.492, 7.774, 12.107], [7.447, 8.262, 9.412], [9.471, 2.864, 12.175], [5.884, 2.443, 5.323], [8.56, 3.879, 13.125], [0.564, 1.267, 5.238], [7.945, 7.416, 11.681], [8.22, 1.629, 8.123], [8.65, 6.083, 9.414], [3.768, 5.206, 10.247], [4.979, 0.571, 7.089], [3.121, 4.092, 7.506], [6.989, 9.977, 11.382], [0.618, 9.512, 9.544], [1.732, 0.083, 11.738], [8.508, 2.124, 5.084], [5.281, 8.252, 11.416], [9.2, 8.319, 5.7], [1.452, 8.327, 8.84], [8.0, 7.351, 5.094], [5.719, 0.993, 9.612], [5.835, 0.018, 8.342], [6.827, 8.413, 10.957], [1.862, 1.843, 8.6], [3.276, 1.653, 5.454], [4.379, 7.741, 8.899], [8.553, 2.123, 9.609], [3.067, 4.932, 8.839], [10.238, 5.967, 11.519], [1.192, 6.572, 11.085], [7.952, 4.888, 11.93], [0.941, 6.948, 9.51], [7.012, 6.582, 7.371], [8.664, 6.041, 11.051], [3.934, 6.487, 5.993], [2.992, 8.438, 9.482], [9.583, 1.3, 7.32], [5.411, 6.386, 5.299], [4.66, 1.943, 6.273], [0.157, 7.94, 5.051], [6.974, 6.236, 5.77], [9.615, 0.414, 11.31], [3.159, 1.918, 9.608], [8.76, 1.81, 11.19], [1.915, 0.639, 7.509], [9.534, 1.0, 5.716], [1.792, 3.168, 7.638], [2.84, 7.321, 5.134], [8.152, 7.243, 8.332], [7.395, 0.229, 7.935], [2.162, 9.77, 5.248], [4.149, 7.168, 7.435], [7.429, 4.682, 5.452], [3.195, 5.057, 6.218], [1.643, 8.293, 5.631], [0.441, 10.32, 18.423], [4.771, 6.435, 9.825], [9.048, 9.944, 5.449], [7.467, 2.858, 7.365], [7.812, 1.496, 16.694], [4.427, 3.848, 10.85], [6.12, 0.831, 11.163], [4.41, 3.12, 7.362], [1.981, 0.748, 5.863], [3.635, 2.412, 11.099], [0.691, 1.581, 9.673], [5.291, 9.052, 8.677], [2.48, 2.595, 12.174], [7.337, 3.072, 5.757], [9.196, 7.953, 7.303], [1.437, 8.235, 7.228], [0.575, 0.247, 10.612], [0.678, 3.325, 20.253], [10.333, 2.449, 17.436], [2.245, 0.568, 23.521], [0.493, 6.967, 23.945], [2.027, 4.555, 16.178], [2.249, 9.815, 21.937], [0.321, 8.538, 20.261], [5.746, 9.822, 21.933], [9.244, 0.57, 23.519], [5.746, 7.296, 22.134], [8.049, 2.638, 18.347], [5.745, 0.572, 23.518], [0.347, 6.534, 16.291], [1.38, 5.941, 18.922], [5.745, 2.046, 22.128], [5.729, 4.484, 19.765], [7.496, 8.409, 22.417], [7.496, 4.527, 23.89], [5.745, 5.822, 23.522], [0.497, 3.155, 22.419], [3.997, 4.526, 23.894], [8.539, 4.367, 17.558], [3.469, 3.219, 16.441], [2.392, 4.448, 19.697], [3.052, 9.891, 14.055], [5.93, 2.871, 18.476], [3.905, 5.154, 18.409], [8.427, 9.363, 17.89], [0.495, 4.525, 23.89], [9.246, 7.29, 22.124], [4.087, 3.268, 20.328], [7.498, 6.969, 23.944], [7.653, 8.503, 20.287], [7.496, 3.159, 22.416], [2.245, 7.288, 22.131], [5.653, 0.014, 19.26], [3.994, 8.407, 22.421], [9.218, 9.798, 19.649], [7.496, 9.777, 23.892], [0.494, 9.774, 23.888], [7.524, 3.667, 20.208], [2.246, 2.038, 22.129], [7.231, 7.197, 15.705], [3.767, 7.066, 15.939], [3.993, 6.968, 23.949], [5.777, 8.542, 19.469], [9.247, 2.041, 22.129], [3.617, 2.204, 14.74], [5.586, 8.439, 17.493], [2.112, 9.196, 19.536], [3.995, 3.158, 22.419], [2.223, 1.251, 13.673], [0.731, 1.413, 14.888], [0.834, 1.769, 18.991], [2.245, 5.818, 23.522], [5.745, 4.574, 21.935], [3.995, 1.718, 23.945], [3.997, 9.776, 23.894], [2.163, 6.481, 17.062], [7.494, 1.719, 23.943], [9.243, 9.818, 21.934], [9.151, 1.301, 19.517], [4.44, 1.48, 19.0], [9.246, 4.568, 21.933], [0.495, 1.716, 23.948], [6.276, 6.276, 19.072], [7.273, 9.076, 16.215], [5.227, 3.992, 16.077], [9.245, 5.821, 23.516], [8.854, 9.591, 15.118], [0.496, 8.404, 22.416], [2.248, 4.567, 21.938], [3.903, 8.367, 20.222], [7.207, 1.864, 11.709], [9.76, 7.46, 14.018], [2.624, 0.624, 19.542], [4.108, 1.221, 17.082], [5.863, 10.206, 15.333], [3.275, 8.99, 12.057], [10.278, 4.34, 16.099], [2.436, 8.503, 17.716], [9.19, 6.002, 19.566], [9.548, 4.7, 14.12], [6.173, 2.009, 15.27], [3.951, 9.402, 16.094], [4.638, 1.202, 11.806], [2.54, 5.656, 11.211], [7.469, 3.128, 14.03], [5.61, 6.144, 16.75], [2.44, 2.898, 18.328], [9.876, 0.501, 16.342]]}, "structure_after_r2SCAN": {"cell_angstrom": [10.5, 10.5, 29.0], "elements": "O O O O Si O O Si O Si O Si O O O O O Si Si O O Si Si Si O Si O O O Si O O O Si Si O O O Si O Si O O Si O Si O O Si O O O O O Si O O O O O O Si O Si Si O O O Si O O Si O O Hf O O O O O Hf O Hf Hf O O O Hf Hf O Hf Hf O O Hf Hf O O O O O O O O O Hf O O Hf Hf O O O O O O O Hf O O O Hf Hf Hf O Hf Hf O O O Hf O O O Hf O O O Hf O Hf O Hf O O O Ra O O O Gd Gd O Ra O Gd Gd O O O Gd O Gd", "tags": "1110101011001110101010100111111101010000011100000000000110011100111100011122121222121121222221111111221212212122121121211121112222122112211121221111111111111111111", "positions_angstrom": [[1.581, 7.814, 12.079], [7.463, 8.281, 9.39], [9.538, 2.944, 12.149], [5.884, 2.443, 5.323], [8.7, 4.074, 13.049], [0.564, 1.267, 5.238], [8.038, 7.484, 11.639], [8.22, 1.629, 8.123], [8.715, 6.113, 9.376], [3.819, 5.22, 10.225], [4.979, 0.571, 7.089], [3.121, 4.092, 7.506], [6.997, 10.003, 11.374], [0.618, 9.508, 9.568], [1.775, 0.118, 11.732], [8.508, 2.124, 5.084], [5.346, 8.225, 11.4], [9.2, 8.319, 5.7], [1.479, 8.346, 8.842], [8.0, 7.351, 5.094], [5.75, 0.996, 9.616], [5.835, 0.018, 8.342], [6.875, 8.435, 10.939], [1.862, 1.843, 8.6], [3.276, 1.653, 5.454], [4.39, 7.757, 8.891], [8.561, 2.111, 9.614], [3.082, 4.933, 8.837], [10.305, 6.039, 11.494], [1.275, 6.59, 11.083], [8.006, 4.933, 11.798], [1.033, 6.944, 9.499], [7.012, 6.582, 7.371], [8.75, 6.108, 11.007], [3.934, 6.487, 5.993], [3.024, 8.493, 9.46], [9.583, 1.3, 7.32], [5.411, 6.386, 5.299], [4.66, 1.943, 6.273], [0.157, 7.94, 5.051], [6.974, 6.236, 5.77], [9.646, 0.457, 11.337], [3.21, 1.893, 9.527], [8.796, 1.865, 11.211], [1.915, 0.639, 7.509], [9.534, 1.0, 5.716], [1.792, 3.168, 7.638], [2.84, 7.321, 5.134], [8.152, 7.243, 8.332], [7.395, 0.229, 7.935], [2.162, 9.77, 5.248], [4.149, 7.168, 7.435], [7.429, 4.682, 5.452], [3.195, 5.057, 6.218], [1.643, 8.293, 5.631], [0.761, 11.012, 18.355], [4.803, 6.452, 9.796], [9.048, 9.944, 5.449], [7.467, 2.858, 7.365], [8.047, 2.119, 16.7], [4.526, 3.859, 10.758], [6.159, 0.877, 11.173], [4.41, 3.12, 7.362], [1.981, 0.748, 5.863], [3.693, 2.452, 10.985], [0.71, 1.589, 9.68], [5.318, 9.05, 8.661], [2.476, 2.706, 11.969], [7.337, 3.072, 5.757], [9.196, 7.953, 7.303], [1.437, 8.235, 7.228], [0.6, 0.261, 10.626], [1.018, 3.978, 20.111], [10.667, 3.118, 17.238], [2.555, 1.306, 23.372], [0.803, 7.705, 23.796], [2.214, 5.222, 16.038], [2.559, 10.553, 21.787], [0.638, 9.235, 20.139], [6.056, 10.56, 21.784], [9.554, 1.308, 23.37], [6.056, 8.034, 21.985], [8.308, 3.328, 18.282], [6.055, 1.31, 23.368], [0.521, 7.243, 16.091], [1.634, 6.502, 18.687], [6.055, 2.784, 21.978], [6.024, 5.195, 19.672], [7.806, 9.147, 22.268], [7.806, 5.265, 23.741], [6.055, 6.56, 23.372], [0.807, 3.893, 22.27], [4.307, 5.264, 23.744], [8.755, 5.039, 17.461], [3.495, 3.702, 16.098], [2.722, 5.131, 19.558], [3.269, 10.144, 13.987], [6.223, 3.592, 18.316], [4.308, 5.915, 18.554], [8.767, 9.977, 17.774], [0.805, 5.263, 23.741], [9.556, 8.028, 21.975], [4.391, 3.914, 20.202], [7.808, 7.707, 23.794], [7.942, 9.268, 20.167], [7.806, 3.897, 22.267], [2.555, 8.026, 21.981], [5.855, 0.683, 19.052], [4.304, 9.145, 22.271], [9.537, 10.486, 19.547], [7.806, 10.515, 23.742], [0.804, 10.512, 23.738], [7.814, 4.301, 20.107], [2.556, 2.776, 21.98], [7.456, 7.729, 15.612], [3.982, 7.651, 15.855], [4.303, 7.706, 23.8], [6.065, 9.216, 19.381], [9.557, 2.779, 21.98], [3.757, 2.574, 14.484], [5.844, 8.996, 17.432], [2.41, 9.926, 19.431], [4.305, 3.896, 22.269], [2.425, 1.448, 13.544], [1.047, 1.636, 14.829], [1.153, 2.483, 18.808], [2.555, 6.556, 23.373], [6.055, 5.312, 21.786], [4.305, 2.456, 23.796], [4.307, 10.514, 23.745], [2.289, 7.151, 16.882], [7.804, 2.457, 23.793], [9.553, 10.556, 21.784], [9.463, 1.97, 19.347], [4.72, 2.218, 18.811], [9.556, 5.306, 21.783], [0.805, 2.454, 23.799], [6.645, 6.975, 19.046], [7.526, 9.587, 16.166], [5.194, 4.55, 15.926], [9.555, 6.559, 23.367], [9.01, 10.164, 15.016], [0.806, 9.142, 22.267], [2.558, 5.305, 21.788], [4.195, 9.1, 20.11], [7.247, 1.895, 11.744], [9.801, 8.038, 13.799], [2.933, 1.344, 19.362], [4.364, 1.882, 16.902], [6.109, 10.706, 15.297], [3.376, 9.027, 12.106], [10.417, 5.022, 15.969], [2.651, 9.114, 17.651], [9.471, 6.75, 19.445], [9.68, 5.002, 13.95], [6.305, 2.464, 15.345], [4.176, 9.948, 16.057], [4.651, 1.26, 11.762], [2.61, 5.658, 11.216], [7.596, 3.417, 13.982], [5.809, 6.684, 16.691], [2.784, 3.606, 18.144], [10.046, 1.037, 16.322]]}, "run_times": ["melt and quench of 2 cells with the learned potential PET-MAD, 64 runs (163 atoms): 2,218 to 5,334 s each on 4 vCPUs (AMD EPYC, Intel Xeon).", "r²SCAN relaxation in VASP, 128 runs (163 atoms): 1,166 to 4,806 s each on 16 vCPUs (AMD EPYC, Intel Xeon).", "HSE06 single point in VASP, 4 runs (163 atoms): 1,309 to 2,585 s each on 16 vCPUs (AMD EPYC, Intel Xeon)."]}